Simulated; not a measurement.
{"formula": "Ni2Co3O8", "space_group": "P-1", "property": "plasma frequency and Fermi velocity", "method": {"name": "r²SCAN+U (U = 2.4 eV on Ni and 2.3 eV on Co)", "program": "The DFT code and BoltzTraP2 26.3.1", "known_error": "In our tests on 28 metals, its plasma frequencies missed the measured ones by 13% in the median and were mostly too high, most of all in the magnets Fe and FeSn, at 1.7 and 2.6 times the measured."}, "notes": ["BoltzTraP2 interpolated the bands from 3544 irreducible k-points. The sums over the Fermi surface are at 300 K, without spin–orbit coupling. The plasma frequency is Drude's, unscreened. All electrons are taken to have one mean free path λ, which isn't calculated. Correlations that make electrons heavier are left out.", "These figures depend on the U, and this method can leave a real Mott insulator metallic.", "These are the figures of the magnetic order that is given, and can change much with that order.", "The remaining notes are on the crystal's structure and ground state.", "The crystal's structure is within 0.1 Å of space group C2/m.", "r²SCAN+U can choose the wrong magnetic order, or give one to a crystal that really has none.", "With a U, an order of the d orbitals can distort a crystal far more than it really does."], "caution": "Some of these results are doubtful; see the notes after them.", "values": {"plasma_frequency_eV": 0.43, "rms_fermi_velocity_1e5_m_per_s": 1.22, "resistivity_times_mean_free_path_1e-16_ohm_m2": 362, "lowest_plasma_frequency_eV": 0.1, "highest_plasma_frequency_eV": 0.59, "resistivity_times_mean_free_path_along_best_axis_1e-16_ohm_m2": 208, "resistivity_times_mean_free_path_along_worst_axis_1e-16_ohm_m2": null}, "structure": {"cell": {"a": 4.807, "b": 5.372, "c": 5.382, "alpha": 62.53, "beta": 83.25, "gamma": 83.83}, "sites": [["Ni", "2i", 0.056, 0.2866, 0.2836], ["Co", "1a", 0, 0, 0], ["Co", "2i", 0.4982, 0.7467, 0.2505], ["O", "2i", 0.1521, 0.3514, 0.8912], ["O", "2i", 0.1519, 0.8923, 0.3499], ["O", "2i", 0.3586, 0.8986, 0.8932], ["O", "2i", 0.3665, 0.4053, 0.3929]], "relaxed_in": "r²SCAN+U (U = 2.4 eV on Ni and 2.3 eV on Co)", "starting_structure": "a calculated one from the Alexandria database"}, "ground_state": {"method": "r²SCAN+U", "program": "dft", "energy_above_hull_meV_per_atom": 99, "magnetic_order": "antiferromagnetic", "kind_of_order_is_decided_in_this_method": false}, "notes_on_the_results": {"notes": ["The plasma frequency is 0.59 eV at 22° from the normal to the ab plane, 0.44 at 8° from [1−10] and 0.10 at 15° from [111], with a root mean square of 0.43. On their own k-mesh, these sums have 0.045 states per eV and atom at the Fermi level.", "The resistivity times λ is 208 × 10⁻¹⁶ Ω m² at 21° from the normal to the ab plane, 312 at 2° from [1−10] and 3800 at 15° from [111], with a harmonic mean of 362. A product of over 999 isn't given as a value, since it is only rough, and the k-mesh's noise can make it far too low.", "A plasma frequency under 0.2 eV may be mostly the k-mesh's noise.", "In this method it has few carriers, whose number rests on a slight overlap of the bands, so these figures are only rough.", "The remaining notes are on the crystal's structure and ground state.", "The crystal's relaxation began in space group C2/m with 13 atoms in the primitive cell, and didn't keep that symmetry.", "The magnetic order is undecided, since the lowest states are too close to rank with confidence.", "The crystal comes out as a metal with its U, which suits insulators: a U favours moments, and an order of charges or orbitals that would open a gap can be missed."]}, "run_times": {"this_property": ["r²SCAN+U single point with band energies, 20 runs (26 atoms, 168 k-points, spin-polarised): from 72 s (bands at 232 k-points) to 1.9 min (bands at 354 k-points) on 16 vCPUs (AMD EPYC), summing to 32 min.", "BoltzTraP2, band interpolation and Boltzmann transport, 3 runs (26 atoms, 12 bands): from 5 s (181 irreducible k-points) to 8 s (1,262 irreducible k-points) on 4 vCPUs (Intel Xeon), summing to 19 s.", "BoltzTraP2, band interpolation and Boltzmann transport (26 atoms, 12 bands, 3,544 irreducible k-points): 27 s on 32 vCPUs (AMD EPYC).", "Together these used 8.9 vCPU-hours."]}}